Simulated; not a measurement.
{"formula": "Y2As", "space_group": "Pnma", "property": "relaxed structure and formation energy", "method": {"name": "r²SCAN+rVV10", "program": "dft"}, "notes": ["A learned potential took the relaxation's first steps, and DFT finished it. No distortion of lower symmetry was looked for, except any that an order of spins or orbitals brings, so the crystal may be unstable against one.", "The hull is built from a list of measured and predicted phases of these elements, in the same method. Most of those were relaxed by a learned potential and then loosely by DFT, which in a few left the potential's cell as it was.", "In our tests the cohesive energies of 22 transition metals missed by 0.4 eV per atom on average, and a compound carries its elements' errors in proportion.", "The states at the Fermi level are averaged over about 0.1 eV.", "A label such as Y1 counts that element's sites, in the structure's order.", "Our list of phases has no other structure of this formula, so none was compared."], "structure": {"cell": {"a": 7.599, "b": 3.933, "c": 10.375}, "sites": [["Y", "4c", 0.0238, 0.25, 0.196], ["Y", "4c", 0.3247, 0.25, 0.9556], ["As", "4c", 0.1815, 0.25, 0.6724]], "relaxed_in": "r²SCAN+rVV10", "before_relaxation": {"source": "a calculated one from the Alexandria database", "space_group": "Pnma", "cell": {"a": 7.639, "b": 3.948, "c": 10.414}, "sites": [["Y", "4c", 0.0228, 0.25, 0.1962], ["Y", "4c", 0.3245, 0.25, 0.9539], ["As", "4c", 0.1832, 0.25, 0.6705]]}}, "values": {"formation_energy_eV_per_atom": -1.137, "energy_above_hull_meV_per_atom": 83, "cohesive_energy_eV_per_atom": 5.05, "band_gap_eV": 0.0, "states_at_fermi_level_per_eV_per_atom": 0.56, "unenhanced_sommerfeld_coefficient_mJ_per_K2_per_mol_of_atoms": 1.32, "density_g_per_cm3": 5.41, "volume_Å3_per_atom": 25.84, "magnetic_order": "none", "dimensions_of_bonding": 3, "is_polar": false, "nearest_neighbours_Å": {"Y–As": 2.86}, "neighbours": {"Y1": "4 As (2 at 2.86 and 2 at 2.99 Å) and 5 Y (1 at 3.38, 2 at 3.53 and 2 at 3.65 Å)", "Y2": "4 As (2 at 2.99, 1 at 3.02 and 1 at 3.13 Å) and 7 Y at 3.38 to 3.65 Å", "As": "8 Y at 2.86 to 3.13 Å"}, "lowest_mixture_of_other_formulas": [{"formula": "YAs", "space_group": "Fm-3m", "share_of_atoms": 0.667, "formation_energy_eV_per_atom": -1.831, "structure_is_from": "the Materials Project"}, {"formula": "Y", "share_of_atoms": 0.333}], "energy_above_that_mixture_meV_per_atom": 83}, "notes_on_the_results": {"notes": ["Through its 4 As, Y1 shares edges with 8 Y, and corners with 12 Y (Y–As–Y 75 to 145°). Through its 4 As, Y2 shares edges with 6 Y, and corners with 16 Y (Y–As–Y 75 to 144°).", "The formation energy is relative to hcp Y (ferromagnetic in r²SCAN+rVV10, unlike the real metal; the moments lower that metal by about 40 meV per Y atom) and grey As.", "No lower state came from starting with parallel or opposed spins."], "on_the_method": {"known_error": "On compounds with a large volume per atom in our tests, it missed measured formation enthalpies by 0.06 eV per atom and volumes by 1.7% on average. Its competing phases and elements may have used any of our builds. Put on one zero, their energies agreed within 0.13 meV per atom in nine of ten, but about one magnetic run in fifty ended in another state."}}, "run_times": {"relaxation_and_ground_state": ["The learned potential PET-MAD, first guess at the structure, which DFT may not use (12 atoms): 16 s on 4 vCPUs (AMD EPYC).", "r²SCAN+rVV10 single point, 3 runs (12 atoms): from 15 s (144 k-points, light settings) to 30 s (36 k-points, spin-polarised) on 4 vCPUs (AMD EPYC), summing to 61 s.", "r²SCAN+rVV10 single point, 9 runs: from 11 s (12 atoms, 300 k-points) to 43 s (24 atoms, 72 k-points, spin-polarised, light settings) on 16 vCPUs (AMD EPYC), summing to 3.4 min.", "r²SCAN+rVV10 relaxation (12 atoms, 120 k-points, 6 steps): 16 s on 16 vCPUs (AMD EPYC).", "r²SCAN+rVV10 single point with band energies (12 atoms, 144 k-points, bands at 162 k-points): 12 s on 16 vCPUs (AMD EPYC).", "Together these used 67 vCPU-minutes."]}}